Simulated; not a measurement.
{"formula": "Rb3K2ReO6", "space_group": "C2/m", "property": "spin–orbit splittings at the band edges", "method": {"name": "r²SCAN with spin–orbit coupling", "program": "dft", "known_error": "In our tests on 11 semiconductors with no atom heavier than tellurium, r²SCAN's split-off energies were typically 5% under the measured ones (in Carrier and Wei, arXiv:cond-mat/0403409), while its gaps are usually too narrow, and its spin splittings have had only one test against measurement (Sakano et al., arXiv:1205.3005)."}, "notes": ["The bands, and so the gap, were made self-consistent with spin–orbit coupling, with no atom moved.", "The crystal has an inversion, which with time reversal keeps every level twofold, so no band's spins are split.", "Coordinates of k are in the reciprocal axes of the conventional cell.", "The remaining notes are on the crystal's structure and ground state.", "The gap in r²SCAN is typically 20 to 30% too narrow, by our tests."], "values": {"r²SCAN_gap_without_the_coupling_eV": 2.77, "r²SCAN_gap_with_the_coupling_eV": 2.7, "valence_top_at": "near k = (0.33, 0.67, 0.17)", "conduction_bottom_at": "zone-boundary point k = (0, 1, 0)", "valence_spin_splitting_meV": 0, "valence_spin_splitting_coefficient_α_eV_Å": 0, "conduction_spin_splitting_meV": 0, "conduction_spin_splitting_coefficient_α_eV_Å": 0}, "structure": {"cell": {"a": 6.398, "b": 10.981, "c": 6.413, "beta": 109.29}, "sites": [["Rb", "2a", 0, 0, 0], ["Rb", "4g", 0, 0.3282, 0], ["K", "4h", 0, 0.1659, 0.5], ["Re", "2d", 0, 0.5, 0.5], ["O", "4i", 0.3197, 0, 0.6834], ["O", "8j", 0.1822, 0.3777, 0.6801]], "relaxed_in": "r²SCAN", "starting_structure": "a calculated one from the Open Quantum Materials Database"}, "ground_state": {"method": "r²SCAN", "program": "dft", "energy_above_hull_meV_per_atom": 0, "magnetic_order": "none"}, "notes_on_the_results": {"notes": ["Without the coupling, the valence edge at the zone-boundary point k = (0.5, 0.5, 0) has three levels within 156 meV. With it, the second pair of levels there lies 99 meV lower than the first, and the third 157 meV lower. The closest fit to one threefold level has a split-off energy of 14 meV. That doesn't count as a value, since unrelated levels can fit so small an energy by chance.", "Without the coupling, the conduction edge at the zone-boundary point k = (0, 1, 0) has three levels within 508 meV. With it, the second pair of levels there lies 350 meV higher than the first, and the third 770 meV higher. The closest fit to one threefold level has a split-off energy of 487 meV, with the reverse of the coupling's sign in p orbitals. That doesn't count as a value, since levels so far apart may be unrelated, and fit by chance."]}, "run_times": {"this_property": ["r²SCAN+SOC single point with band energies (12 atoms, 45 k-points, with a search for the band edges over many further k-points): 17 s on 16 vCPUs (Intel Xeon)."]}}